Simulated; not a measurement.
{"formula": "CsRb4NaBi2", "space_group": "P-6m2", "property": "orbital make-up of the electronic states", "method": {"name": "r²SCAN+rVV10, with Löwdin's projections of the states", "program": "our DFT code", "known_error": "In our tests on 61 crystals, our DFT code and VASP agreed within 0.05 eV on a centre and 1 point on a share nine times in ten, but another choice of orbitals often changes a share by 10 to 60% of itself, and typically moves a centre by 0.1 eV, or by 0.3 for an early metal's d and 0.7 for a metal's p."}, "notes": ["Our DFT code projects the states on free atoms' orbitals, made orthogonal by Löwdin's method, and our own script averages over energy, so counts and shares are approximate.", "A shell's centre is the mean energy of the middle 80% of its filled states, over all its element's atoms, and its marks are the means around their 10% and 90% points. Its count includes its share of the bonds, so a formally empty shell has one too.", "Energies are from the Fermi level, and states are counted down to −17 eV. A shell may have gaps between its marks, so its centre is a mean and needn't be a level. Weight in a distant band can pull a mark far out, and the centre too.", "Densities of states are of both spins, and are converged to about 5%, except beside narrow peaks and in dips. Those at the Fermi level are averaged over about 0.1 eV, so beside a steep edge they take in its tail.", "The empty d shells of Cs and Rb aren't projected on, though those of Ca, Sr and Ba are. So the other atoms' figures take in part of that weight, and can read up to about a fifth higher than they would beside one of those three.", "The rest of the states lies in shells that aren't named, such as most elements' outer s, or in no orbital, as between the atoms. Most metals' empty p shells aren't projected on, so their neighbours' counts and shares take in part of that weight.", "These states are calculated without spin–orbit coupling, which would split Bi 6p, Cs 5p and Rb 4p."], "values": {"filled_shells": {"Cs 5p": {"electrons_per_atom": 6.0, "centre_eV": -9.67, "lower_mark_eV": -10.0, "upper_mark_eV": -8.9}, "Rb 4p": {"electrons_per_atom": 6.0, "centre_eV": -12.67, "lower_mark_eV": -12.9, "upper_mark_eV": -12.5}, "Bi 6s": {"electrons_per_atom": 1.8, "centre_eV": -9.35, "lower_mark_eV": -10.0, "upper_mark_eV": -8.6}, "Bi 6p": {"electrons_per_atom": 4.7, "centre_eV": -0.7, "lower_mark_eV": -1.4, "upper_mark_eV": -0.2}}, "states_at_the_fermi_level_per_eV_per_atom": null, "mean_states_per_eV_per_atom_in_ranges_from_the_fermi_level": {"−1.5 to 0 eV": 0.9, "−0.3 to 0 eV": 0.69, "0 to 0.3 eV": 0.017, "0 to 1.5 eV": 0.25}, "shares_at_the_fermi_level_percent": {"Bi 6p": 85, "the rest": 14}, "states_at_the_fermi_level_per_eV_per_atom_of_its_element": null}, "structure": {"cell": {"a": 6.28, "c": 11.317}, "sites": [["Cs", "1a", 0, 0, 0], ["Rb", "2h", "1/3", "2/3", 0.335], ["Rb", "2i", "2/3", "1/3", 0.1651], ["Na", "1b", 0, 0, 0.5], ["Bi", "1c", "1/3", "2/3", 0], ["Bi", "1f", "2/3", "1/3", 0.5]], "relaxed_in": "r²SCAN+rVV10", "starting_structure": "a calculated one from the Open Quantum Materials Database"}, "ground_state": {"method": "r²SCAN+rVV10", "program": "our DFT code", "energy_above_hull_meV_per_atom": 68, "magnetic_order": "none"}, "notes_on_the_results": {"notes": ["No value is given for the states at the Fermi level, since the states vary too steeply with energy there for an average to describe them.", "Within 1.5 eV of the Fermi level the density of states, per eV and atom and averaged over about 0.1 eV, is highest (1.73) at −0.55 eV. It stays above half of that from −1.08 to −0.43 eV. Within 1.5 eV of the Fermi level it is lowest (0.023) at +0.20 eV."]}, "run_times": {"this_property": ["Our DFT code, r²SCAN+rVV10 single point with density of states (8 atoms, 196 k-points, 864-point k-mesh for the density of states): 63 s on 16 vCPUs (Intel Xeon)."]}}